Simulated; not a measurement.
{"formula": "La2Ag3ZnIn4", "space_group": "P-4m2", "property": "optical response and colour of a metal", "method": {"name": "r²SCAN", "program": "dft", "known_error": "In our tests on 21 metals, its reflectance near 633 nm missed the measured one by 4 percentage points in the median, but by 19 to 28 in copper, TiN and AuAl₂, and in an earlier test by 38 in VN."}, "notes": ["The spectrum is that of independent particles, without local fields or spin–orbit coupling. The free electrons' damping isn't calculated, but taken as 0.1 eV. The transitions between bands are smeared by 0.1 eV, and their lifetimes, which would smooth peaks and dips, are left out.", "A reflectance is a flat surface's at normal incidence, and the colour is that of its mirror reflection in daylight. They and ε are means over polarisations. The film is free-standing and has that mean ε, and the sunlight is AM1.5G. The sphere is far smaller than the wavelength, and a value for a range is a mean over photon energy. The dip is the lowest clear local minimum from 390 to 750 nm, and its place is only rough.", "r²SCAN puts the filled d bands of Ag too high, so any transitions from them begin too low, in a true metal by some tenths of an eV. r²SCAN misplaces the f levels of La, so the transitions from or to them are unreliable.", "The lowest plasmon is taken as the first energy at which ε₁ rises through zero with an ε₂ under 2, or under 5 if that zero is sharp. The strongest peak of energy loss can lie far higher. Over 8 eV ε₁ often grazes zero, so the plasmon can be many eV wide, and another zero could have counted. Its energy hasn't been tested against measurement."], "values": {"unscreened_plasma_energy_of_free_electrons_eV": 4.64, "least_unscreened_plasma_energy_over_polarisations_eV": 3.99, "polarisation_of_plasmon_and_onset": "across c", "lowest_plasmon_eV": 11.04, "interband_onset_eV": null, "reflectance_percent": {"450 nm": 46, "550 nm": 50, "633 nm": 57, "650 nm": 57}, "permittivity_at_633_nm": {"ε1": -5.4, "ε2": 15}, "dip_in_reflectance": {"wavelength_nm": 500, "reflectance_percent": 45}, "interband_ε2": {"0.5 eV": 53, "0.75 eV": 37, "1 eV": 25, "1.25 eV": 20, "1.5 eV": 19, "2 eV": 14, "3 eV": 12, "5 eV": 5.3}, "plasmonic_quality_−ε1/ε2_at_633_nm": 0.35, "colour_CIELAB": {"L*": 76, "a*": 5, "b*": 5, "C*": 7}, "sunlight_absorbed_by_an_opaque_piece_percent": 40, "daylight_through_a_10_nm_film_percent": 34, "width_of_hyperbolic_range_eV": 0.0, "absorption_of_a_small_sphere_in_water_um2_per_um3": {"400 to 700 nm": 19, "700 to 1350 nm": 6.6}, "mean_interband_ε2_from_800_to_2500_nm": 29}, "structure": {"cell": {"a": 4.597, "c": 11.428}, "sites": [["La", "2g", 0, 0.5, 0.2403], ["Ag", "1a", 0, 0, 0], ["Ag", "2g", 0, 0.5, 0.6386], ["Zn", "1b", 0.5, 0.5, 0], ["In", "1c", 0.5, 0.5, 0.5], ["In", "1d", 0, 0, 0.5], ["In", "2g", 0, 0.5, 0.8714]], "relaxed_in": "r²SCAN", "starting_structure": "a calculated one from the Alexandria database"}, "ground_state": {"method": "r²SCAN", "program": "dft", "energy_above_hull_meV_per_atom": 25, "magnetic_order": "none"}, "notes_on_the_results": {"notes": ["The free electrons' plasma energy is 4.64 eV (4.9 across c and 4.0 along c). The plasmon is given for light polarised across c, where the crystal conducts best. That polarisation's ε₁ first rises through zero at 2.93 eV, but with an ε₂ of 11 that is too damped to count as a plasmon. The lowest zero that is sharp, or has little loss, is the plasmon at 11.04 eV.", "For light polarised across c, the ε₂ of the transitions between bands is already over 1 at 0.3 eV, the lowest energy that is looked at, so no onset is given. A clear window, in which it stays under 1 just above the plasmon, is looked for only where the plasmon lies under 5 eV.", "At 633 nm, by axis, ε is −7.4 + 17i across c and −1.3 + 12i along c. Depending on the polarisation, it reflects 61% across c and 48% along c, a contrast of 14 points by the unrounded values.", "The absorption of a small sphere of it in water has no strong, clear peak between 0.5 and 5 eV, but rises to 98 μm² per μm³ by 5 eV. The sphere's plasmon needs ε₁ near −3.5 and a small ε₂.", "From 2.09 eV to 3.17 eV, ε₁ is negative for one polarisation and positive for another. But to count as hyperbolic it has to be larger in size than ε₂ in both, and no such range is 0.05 eV wide. Within that stretch it comes nearest at 2.32 eV, where ε is −3.1 + 10i across c and 2.1 + 13i along c."]}, "run_times": {"this_property": ["r²SCAN single point with independent-particle optics (10 atoms, 256 k-points, 128-point k-mesh for the optics, 166 bands, k·p interpolation between the k-points): 2.1 min on 4 vCPUs (AMD EPYC)."]}}